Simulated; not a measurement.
{"formula": "CaRhO3", "space_group": "Cmcm", "property": "plasma frequency and Fermi velocity", "method": {"name": "r²SCAN", "program": "The DFT code and BoltzTraP2 26.3.1", "known_error": "In our tests on 28 metals, its plasma frequencies missed the measured ones by 13% in the median and were mostly too high, most of all in the magnets Fe and FeSn, at 1.7 and 2.6 times the measured."}, "notes": ["BoltzTraP2 interpolated the bands from 2100 irreducible k-points. The sums over the Fermi surface are at 300 K, without spin–orbit coupling. The plasma frequency is Drude's, unscreened. All electrons are taken to have one mean free path λ, which isn't calculated. Correlations that make electrons heavier are left out.", "These are the figures of the magnetic order that is given, and can change much with that order.", "The remaining notes are on the crystal's structure and ground state.", "Without a U, r²SCAN can turn an insulating oxide or halide with moments into a metal.", "r²SCAN can give a metal moments that are too large, or that the real one lacks, and can choose the wrong order."], "caution": "Some of these results are doubtful; see the notes after them.", "values": {"plasma_frequency_eV": 1.82, "rms_fermi_velocity_1e5_m_per_s": 2.15, "resistivity_times_mean_free_path_1e-16_ohm_m2": 35.8, "lowest_plasma_frequency_eV": 0.54, "highest_plasma_frequency_eV": 2.32, "resistivity_times_mean_free_path_along_best_axis_1e-16_ohm_m2": 22.0, "resistivity_times_mean_free_path_along_worst_axis_1e-16_ohm_m2": 279, "spin_polarisation_of_current_percent": -100}, "structure": {"cell": {"a": 3.107, "b": 9.797, "c": 7.284}, "sites": [["Ca", "4c", 0, 0.2502, 0.25], ["Rh", "4a", 0, 0, 0], ["O", "4c", 0, 0.9245, 0.25], ["O", "8f", 0, 0.3731, 0.552]], "relaxed_in": "r²SCAN", "starting_structure": "a calculated one from the Materials Project"}, "ground_state": {"method": "r²SCAN", "program": "dft", "energy_above_hull_meV_per_atom": 0, "magnetic_order": "ferromagnetic", "kind_of_order_is_decided_in_this_method": false}, "notes_on_the_results": {"notes": ["The plasma frequency is 2.32 eV along c, 2.08 along a and 0.54 along b, with a root mean square of 1.82.", "The resistivity times λ is 22.0 × 10⁻¹⁶ Ω m² along a, 28.7 along c and 279 along b, with a harmonic mean of 35.8.", "The mean plasma frequency is 0.00 eV for the majority spin and 1.82 eV for the minority spin, which add in squares. In these sums the two spins have 0.00 and 0.30 states per eV and atom. With one relaxation time, the current's spin polarisation is 100%, in favour of the minority spin.", "These figures aren't quite converged: between the two densest k-meshes that were used, the lowest, the middle and the highest plasma frequency differ by 0.01, 0.03 and 0.26 eV, and their root mean square by 5%.", "The remaining notes are on the crystal's structure and ground state.", "The magnetic order is undecided, since the lowest states are too close to rank with confidence.", "The ground state leaves out spin–orbit coupling, which is strong on Rh, and can change or remove the moments, and with them the order and any gap."]}, "run_times": {"this_property": ["r²SCAN single point with band energies, 9 runs (10 atoms, 864 k-points, spin-polarised): from 14 s (bands at 144 k-points) to 66 s (bands at 810 k-points) on 16 vCPUs, summing to 6.9 min.", "BoltzTraP2, band interpolation and Boltzmann transport, 4 runs (10 atoms, 7 bands): from 4 s (144 irreducible k-points) to 20 s (2,100 irreducible k-points) on 4 vCPUs (Intel Xeon), summing to 32 s.", "Together these used 1.9 vCPU-hours."]}}